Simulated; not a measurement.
{"formula": "CuZn3InS5", "space_group": "P1", "property": "relaxed structure and formation energy", "method": {"name": "r²SCAN", "program": "dft", "known_error": "On compounds other than oxides and halides in our tests, it missed measured formation enthalpies by 0.06 eV per atom and volumes by 1.6% on average. Its competing phases and elements may have used any of our builds. Put on one zero, their energies agreed within 0.13 meV per atom in nine of ten, but about one magnetic run in fifty ended in another state."}, "notes": ["A learned potential took the relaxation's first steps, and DFT finished it. No distortion of lower symmetry was looked for, except any that an order of spins or orbitals brings, so the crystal may be unstable against one.", "The hull is built from a list of measured and predicted phases of these elements, in the same method. Most of those were relaxed by a learned potential and then loosely by DFT, which in a few left the potential's cell as it was.", "In our tests the cohesive energies of 22 transition metals missed by 0.4 eV per atom on average, and a compound carries its elements' errors in proportion.", "A label such as Cu1 counts that element's sites, in the structure's order.", "Our list of phases has no other structure of this formula, so none was compared.", "The relaxed crystal is itself among the listed phases, one from the Materials Project.", "r²SCAN puts Cu's and Ag's filled d levels too high, so such a compound's gap is typically 0.6 to 1.1 eV too narrow, and can close."], "values": {"formation_energy_eV_per_atom": -0.834, "energy_above_hull_meV_per_atom": 11, "cohesive_energy_eV_per_atom": 3.38, "band_gap_eV": 1.31, "gap_is_direct": true, "least_direct_gap_eV": 1.31, "density_g_per_cm3": 4.39, "volume_Å3_per_atom": 20.22, "magnetic_order": "none", "dimensions_of_bonding": 3, "is_polar": true, "nearest_neighbours_Å": {"Cu–S": 2.29, "Zn–S": 2.3, "In–S": 2.46}, "neighbours": {"Cu1 and Cu2": "4 S at 2.29 to 2.32 Å [CuS₄ tetrahedron]", "Zn1, Zn2, Zn3, Zn4, Zn5 and Zn6": "4 S at 2.30 to 2.39 Å [ZnS₄ tetrahedron, angles 105 to 113°]", "In1 and In2": "4 S at 2.46 to 2.50 Å [InS₄ tetrahedron]", "S1, S3, S5, S6, S7, S8 and S10": "1 Cu at 2.29 to 2.32 Å, 2 Zn at 2.32 to 2.36 Å and 1 In at 2.46 to 2.48 Å", "S2": "3 Zn (2 at 2.37 and 1 at 2.39 Å) and 1 In at 2.50 Å", "S4": "3 Zn (1 at 2.30 and 2 at 2.31 Å) and 1 Cu at 2.30 Å", "S9": "4 Zn at 2.33 to 2.36 Å"}, "shortest_distances_of_other_pairs_Å": {"Zn–Zn": 3.68, "Cu–Zn": 3.74, "Zn–In": 3.81, "Cu–In": 3.83}, "lowest_mixture_of_other_formulas": [{"formula": "ZnS", "space_group": "F-43m", "share_of_atoms": 0.6, "formation_energy_eV_per_atom": -0.982, "structure_is_from": "the Materials Project"}, {"formula": "CuInS2", "space_group": "I-42d", "share_of_atoms": 0.4, "formation_energy_eV_per_atom": -0.64, "structure_is_from": "the Materials Project"}], "energy_above_that_mixture_meV_per_atom": 11}, "structure": {"cell": {"a": 6.321, "b": 6.658, "c": 10.172, "alpha": 109.11, "beta": 90.02, "gamma": 89.97}, "sites": [["Cu", "1a", 0, 0, 0], ["Cu", "1a", 0.4993, 0.8712, 0.3973], ["Zn", "1a", 0.0033, 0.2028, 0.4015], ["Zn", "1a", 0.4972, 0.265, 0.2067], ["Zn", "1a", 0.496, 0.4629, 0.5892], ["Zn", "1a", 0.4987, 0.6697, 0.0017], ["Zn", "1a", 0.9903, 0.4022, 0.7944], ["Zn", "1a", 0.9972, 0.7995, 0.598], ["In", "1a", 0.499, 0.0616, 0.7994], ["In", "1a", 0.9978, 0.5984, 0.1997], ["S", "1a", 0.3627, 0.9988, 0.0099], ["S", "1a", 0.3657, 0.4143, 0.7971], ["S", "1a", 0.3674, 0.7907, 0.5868], ["S", "1a", 0.3694, 0.1957, 0.3999], ["S", "1a", 0.3907, 0.6001, 0.2006], ["S", "1a", 0.8624, 0.88, 0.4077], ["S", "1a", 0.8675, 0.2478, 0.1984], ["S", "1a", 0.8677, 0.6714, 0.9895], ["S", "1a", 0.8672, 0.4698, 0.5974], ["S", "1a", 0.8913, 0.0678, 0.8014]], "relaxed_in": "r²SCAN", "before_relaxation": {"source": "a calculated one from the Materials Project", "space_group": "P1", "cell": {"a": 6.365, "b": 6.719, "c": 10.263, "alpha": 109.08, "beta": 90.01, "gamma": 90.01}, "sites": [["Cu", "1a", 0, 0, 0], ["Cu", "1a", 0.4991, 0.87, 0.3996], ["Zn", "1a", 0.006, 0.2018, 0.4011], ["Zn", "1a", 0.4979, 0.266, 0.2047], ["Zn", "1a", 0.5002, 0.4624, 0.5925], ["Zn", "1a", 0.5011, 0.6696, 0.0024], ["Zn", "1a", 0.9935, 0.4005, 0.7979], ["Zn", "1a", 0.999, 0.7975, 0.5988], ["In", "1a", 0.501, 0.0617, 0.7997], ["In", "1a", 0.9994, 0.599, 0.2006], ["S", "1a", 0.364, 0.9975, 0.009], ["S", "1a", 0.3683, 0.4138, 0.7994], ["S", "1a", 0.3703, 0.7896, 0.5887], ["S", "1a", 0.3741, 0.1974, 0.4002], ["S", "1a", 0.3923, 0.6023, 0.2015], ["S", "1a", 0.8643, 0.8789, 0.4084], ["S", "1a", 0.8699, 0.2482, 0.1979], ["S", "1a", 0.8703, 0.6722, 0.9908], ["S", "1a", 0.8722, 0.4677, 0.6], ["S", "1a", 0.8929, 0.066, 0.802]]}}, "notes_on_the_results": {"notes": ["Through its 4 S, Cu1 shares corners with 8 Zn and 4 In. Through its 4 S, Cu2 shares corners with 9 Zn and 3 In. Through its 4 S, each Zn shares corners with 2 to 4 Cu, 5 to 8 Zn (Zn–S–Zn 106 to 114°) and 2 to 4 In. Through its 4 S, In1 shares corners with 3 Cu and 9 Zn. Through its 4 S, In2 shares corners with 4 Cu and 8 Zn.", "The formation energy is relative to fcc Cu, hcp Zn, tetragonal In and orthorhombic S₈.", "No moments survive from a start with parallel spins.", "The band gap is direct, at Γ."]}, "run_times": {"relaxation_and_ground_state": ["The learned potential PET-MAD, first guess at the structure, which DFT may not use (20 atoms): 20 s on 4 vCPUs (Intel Xeon).", "r²SCAN single point (20 atoms, 24 k-points, spin-polarised): 36 s on 4 vCPUs (AMD EPYC 9R45).", "r²SCAN single point (20 atoms, 96 k-points): 3 s on one H100 GPU.", "r²SCAN relaxation (20 atoms, 24 k-points, 4 steps): 50 s on 4 vCPUs (Intel Xeon Platinum 8488C).", "r²SCAN single point with band energies, 2 runs (20 atoms, 24 k-points): 8 s (bands at 7 k-points) and 24 s (bands at 124 k-points) on 16 vCPUs (AMD EPYC).", "Together these used 16 vCPU-minutes and 3 s of an H100."]}}